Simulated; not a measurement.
{"formula": "LaPdPtGe2", "space_group": "P4/nmm", "property": "optical response and colour of a metal", "method": {"name": "r²SCAN", "program": "dft", "known_error": "In our tests on 21 metals, its reflectance near 633 nm missed the measured one by 4 percentage points in the median, but by 19 to 28 in copper, TiN and AuAl₂, and in an earlier test by 38 in VN."}, "notes": ["The spectrum is that of independent particles, without local fields or spin–orbit coupling. The free electrons' damping isn't calculated, but taken as 0.1 eV. The transitions between bands are smeared by 0.1 eV, and their lifetimes, which would smooth peaks and dips, are left out.", "A reflectance is a flat surface's at normal incidence, and the colour is that of its mirror reflection in daylight. They and ε are means over polarisations. The film is free-standing and has that mean ε, and the sunlight is AM1.5G. The sphere is far smaller than the wavelength, and a value for a range is a mean over photon energy.", "r²SCAN misplaces the f levels of La, so the transitions from or to them are unreliable.", "The lowest plasmon is taken as the first energy at which ε₁ rises through zero with an ε₂ under 2, or under 5 if that zero is sharp. The strongest peak of energy loss can lie far higher. Over 8 eV ε₁ often grazes zero, so the plasmon can be many eV wide, and another zero could have counted. Its energy hasn't been tested against measurement."], "structure": {"origin_choice": 2, "cell": {"a": 4.416, "c": 9.986}, "sites": [["La", "2c", 0.25, 0.25, 0.2543], ["Pd", "2a", 0.75, 0.25, 0], ["Pt", "2c", 0.25, 0.25, 0.6218], ["Ge", "2b", 0.75, 0.25, 0.5], ["Ge", "2c", 0.25, 0.25, 0.8725]], "relaxed_in": "r²SCAN", "starting_structure": "a calculated one from the Open Quantum Materials Database"}, "values": {"unscreened_plasma_energy_of_free_electrons_eV": 4.4, "least_unscreened_plasma_energy_over_polarisations_eV": 2.18, "polarisation_of_plasmon_and_onset": "across c", "lowest_plasmon_eV": 13.09, "interband_onset_eV": null, "reflectance_percent": {"450 nm": 42, "550 nm": 43, "633 nm": 52, "650 nm": 53}, "permittivity_at_633_nm": {"ε1": -3.4, "ε2": 12}, "interband_ε2": {"0.5 eV": 52, "0.75 eV": 51, "1 eV": 33, "1.25 eV": 25, "1.5 eV": 19, "2 eV": 11, "3 eV": 7.8, "5 eV": 8.0}, "plasmonic_quality_−ε1/ε2_at_633_nm": 0.29, "colour_CIELAB": {"L*": 73, "a*": 5, "b*": 4, "C*": 7}, "sunlight_absorbed_by_an_opaque_piece_percent": 42, "daylight_through_a_10_nm_film_percent": 39, "width_of_hyperbolic_range_eV": 0.0, "absorption_of_a_small_sphere_in_water_um2_per_um3": {"400 to 700 nm": 23, "700 to 1350 nm": 6.4}, "mean_interband_ε2_from_800_to_2500_nm": 36}, "ground_state": {"method": "r²SCAN", "program": "dft", "energy_above_hull_meV_per_atom": 0, "magnetic_order": "none"}, "notes_on_the_results": {"notes": ["The free electrons' plasma energy is 4.40 eV (5.2 across c and 2.2 along c). The plasmon is given for light polarised across c, where the crystal conducts best. That polarisation's ε₁ first rises through zero at 2.20 eV, but with an ε₂ of 11 that is too damped to count as a plasmon. The lowest zero that is sharp, or has little loss, is the plasmon at 13.09 eV.", "Up to 8 eV, the mean ε₂ of the transitions between bands has a local peak of 11 at 3.9 eV. For light polarised across c, the ε₂ of the transitions between bands is already over 1 at 0.3 eV, the lowest energy that is looked at, so no onset is given. A clear window, in which it stays under 1 just above the plasmon, is looked for only where the plasmon lies under 5 eV.", "At 633 nm, by axis, ε is −1.2 + 12i across c and −7.7 + 10i along c. Depending on the polarisation, it reflects 48% across c and 62% along c, a contrast of 15 points by the unrounded values.", "The absorption of a small sphere of it in water has no strong, clear peak between 0.5 and 5 eV, but rises to 53 μm² per μm³ by 5 eV. The sphere's plasmon needs ε₁ near −3.5 and a small ε₂.", "From 5.26 eV to 6.91 eV, ε₁ is negative for one polarisation and positive for another, and that is the widest of several such stretches. But to count as hyperbolic it has to be larger in size than ε₂ in both, and no such range is 0.05 eV wide. Within that stretch it comes nearest at 5.93 eV, where ε is 1.1 + 8.0i across c and −1.1 + 7.4i along c.", "The remaining notes are on the crystal's structure and ground state.", "The crystal's relaxation began in space group P2_1/m with 10 atoms in the primitive cell, and ended within 0.03 Å of the higher symmetry of space group P4/nmm."]}, "run_times": {"this_property": ["r²SCAN single point with independent-particle optics (10 atoms, 294 k-points, 147-point k-mesh for the optics, 179 bands, k·p interpolation between the k-points): 1.8 min on 4 vCPUs (AMD EPYC)."]}}